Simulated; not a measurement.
{"formula": "Fe2V2O7", "space_group": "C2/m", "property": "dielectric response", "method": {"name": "r²SCAN+U (U = 2.5 eV on Fe and 1 eV on V) finite displacements for the vibrations and the Born charges, by forces and Berry phases, and HSE06 perturbation theory for the electronic permittivity, at 0 K, in its magnetic order", "program": "dft", "known_error": "In our tests of this method on magnetic insulators in which HSE06 gave a value, most of them with a U, the electronic permittivity was typically 5% from the measured one (12 crystals, whose mean errors reached 10%), and the static one typically 7% (15, many measured at room temperature, whose mean errors reached 21%)."}, "notes": ["Perturbation theory here doesn't take r²SCAN with spin, so the electronic permittivity is HSE06's, on the same structure.", "The indices and the reflectance, at normal incidence, hold well below the gap and above the vibrations, and the polarisability is by Clausius and Mossotti's relation. A single permittivity is a mean over directions, and the single index and the reflectance follow from the mean electronic permittivity. The principal indices are listed lowest first, and the birefringence is their spread.", "Tensors have x along a and y in the plane of a and b, and a Born tensor is that of the atom at its site's listed position, with a row for each direction of the field. An element's sites are numbered in the structure's order.", "The listed frequencies are harmonic, at Γ and transverse, with each degenerate set given once. Stability away from Γ wasn't calculated.", "The remaining notes are on the crystal's structure and ground state.", "In our tests on oxides, the gap in r²SCAN with a U missed measured ones by 0.5 eV on average, and was about as often too wide as too narrow.", "r²SCAN+U can choose the wrong magnetic order, or give one to a crystal that really has none."], "caution": "Some of these results are doubtful; see the notes after them.", "values": {"static_permittivity": 40.6, "electronic_permittivity": 5.42, "ionic_permittivity": 35.2, "refractive_index": 2.33, "principal_refractive_indices": [2.255, 2.345, 2.381], "birefringence": 0.125, "reflectance_below_the_gap": 0.159, "electronic_polarisability_Å3_per_formula_unit": 19.2, "static_permittivity_tensor": [[80.0, 0, -10.0], [0, 18.4, 0], [-10.0, 0, 23.5]], "electronic_permittivity_tensor": [[5.13, 0, 0.16], [0, 5.5, 0], [0.16, 0, 5.62]], "born_charges_e": [{"site": "Fe", "mean": 2.87, "tensor": [[2.52, 0, -0.07], [0, 2.75, 0], [-0.08, 0, 3.35]]}, {"site": "V", "mean": 5.55, "tensor": [[6.77, 0, -0.24], [0, 4.89, 0], [-0.44, 0, 5.0]]}, {"site": "O1", "mean": -3.07, "tensor": [[-7.27, 0, 1.91], [0, -0.61, 0], [2.51, 0, -1.33]]}, {"site": "O2", "mean": -2.29, "tensor": [[-2.6, 0, -1.3], [0, -0.99, 0], [-1.1, 0, -3.27]]}, {"site": "O3", "mean": -2.3, "tensor": [[-1.52, -0.13, 0.32], [-0.3, -3.17, 1.82], [0.18, 1.76, -2.21]]}], "infrared_active_frequencies_cm-1": [75, 109, 155, 183, 197, 269, 271, 314, 356, 420, 471, 627, 729, 736, 889], "permittivity_that_each_adds": [21.2, 2.81, 2.93, 0.03, 2.65, 1.06, 0.49, 0.56, 0.0, 0.4, 0.04, 1.1, 0.93, 0.88, 0.16], "other_optical_frequencies_cm-1": [103, 122, 180, 200, 252, 286, 287, 333, 335, 372, 392, 487, 773, 829, 845], "highest_polar_longitudinal_frequency_cm-1": 1002}, "structure": {"cell": {"a": 6.408, "b": 8.749, "c": 4.922, "beta": 101.19}, "sites": [["Fe", "4g", 0, 0.3108, 0], ["V", "4i", 0.247, 0, 0.3979], ["O", "2c", 0, 0, 0.5], ["O", "4i", 0.4163, 0, 0.7199], ["O", "8j", 0.2367, 0.1638, 0.2062]], "relaxed_in": "r²SCAN+U (U = 2.5 eV on Fe and 1 eV on V)", "starting_structure": "a calculated one from the Open Quantum Materials Database"}, "ground_state": {"method": "r²SCAN+U", "program": "dft", "energy_above_hull_meV_per_atom": 33, "magnetic_order": "antiferromagnetic"}, "notes_on_the_results": {"notes": ["Of the 35.2 that the ions add to the mean permittivity, 21.2 comes from the vibration at 75 cm⁻¹ (kinetic energy 67% O and 30% V) and 2.93 from that at 155 cm⁻¹ (52% Fe, 32% O and 17% V). The polar vibrations' mean frequency, weighted by what each adds and taken over inverse squares, is 91 cm⁻¹.", "The lowest optical vibration's kinetic energy is 67% O and 30% V, and the highest one's 99% O.", "Where the gap without exact exchange is narrow or closed, as it is here, HSE06's electronic permittivity can be far off.", "The structure's symmetry forbids piezoelectricity.", "For comparison, the crystal was relaxed again and calculated wholly in PBEsol, with a U of 3.5 eV on Fe and 2.4 eV on V. Its volume there is 0.9% smaller. Its gap on the k-mesh is then 0.88 eV. That gives a mean electronic permittivity of 6.85 and a static one of 35.7, with the lowest vibration at 102 cm⁻¹. That relaxation, and any run in PBEsol with phonons or Berry phases, count in this record's times, but not in its values."]}, "run_times": {"this_property": ["r²SCAN+U finite-difference Γ-point phonons with their ground state, 2 runs (22 atoms, spin-polarised): 18 min (96 k-points) and 80 min (336 k-points) on 16 vCPUs (Intel Xeon).", "r²SCAN+U single point with Berry-phase polarisation, 21 runs (22 atoms, 196 k-points, spin-polarised): 24 s to 5.6 min each on 16 vCPUs, summing to 48 min.", "HSE06 single point (22 atoms, 32 k-points, spin-polarised): 6.0 min on 16 vCPUs (Intel Xeon).", "HSE06 DFPT permittivity and Born charges with their ground state (22 atoms, 32 k-points, further k-points of its own for the field's response, spin-polarised): 8.0 min on 32 vCPUs (Intel Xeon).", "PBEsol+U single point, 4 runs (22 atoms, spin-polarised): from 8 s (18 k-points, light settings) to 14 s (45 k-points) on 4 vCPUs (AMD EPYC), summing to 41 s.", "PBEsol+U single point, 2 runs (22 atoms, spin-polarised): 13 s (144 k-points) and 14 s (147 k-points) on 16 vCPUs (AMD EPYC).", "PBEsol+U search for the lowest filling of the orbitals, 2 runs (22 atoms, 12 k-points, spin-polarised, light settings): 11 to 39 s each on 4 vCPUs (AMD EPYC).", "PBEsol+U relaxation, 2 runs (22 atoms, spin-polarised): 10 s (72 k-points, 2 steps) and 16 s (45 k-points, 6 steps) on 16 vCPUs.", "PBEsol+U single point with band energies, 2 runs (22 atoms, 147 k-points, spin-polarised): 14 s (bands at 21 k-points) and 25 s (bands at 147 k-points) on 16 vCPUs (AMD EPYC).", "PBEsol+U DFPT Γ-point phonons, permittivity and Born charges with their ground state (22 atoms, 96 k-points, 384-point k-mesh for the field's response in a reduced basis, spin-polarised): 2.2 h on 16 vCPUs (Intel Xeon).", "Together these used 81 vCPU-hours."]}}